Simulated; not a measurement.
{"layers_of": "SiH", "formula": "SiH", "series": "Only the coverage changes.", "face": "ZrSi₂(021)", "about": "Part of a network of reactions for the thermal atomic layer deposition of ZrSi2 on itself. The slab was cut from the crystal at rev-vdW-DF2's lattice (a = 3.698, b = 14.789, c = 3.674 Å), and is 8.9 Å thick, with its lowest 56% of atoms held and Si outermost. In rev-vdW-DF2 it had the lowest surface energy, by only 2.8%, of 36 endings of 9 low-index faces that aren't polar, each in its smallest cell, at chemical potentials midway between those of the film's equilibria with its two neighbouring solids. In rev-vdW-DF2's tests of this slab with Cl, CO and an adatom, a finer k-mesh than the energies' moved an energy of adsorption by up to 0.02 eV (1.3%), a wider cell (where the site was the same) by 0.03 eV (2.3%), and more held layers by 0.10 eV (7.1%), where the percentages are of those energies' mean size. By rev-vdW-DF2's static energies this ending would take up more Si even at the film's Si-poor limit, so a lone fragment here binds to a face that would probably be partly covered.", "method": "Plane-wave PAW DFT in our DFT code. rev-vdW-DF2 made the structures and vibrations, from starts that learned potentials proposed, and r²SCAN+rVV10, optB88-vdW and RPBE are single points on those structures. optB88-vdW is close kin to rev-vdW-DF2, so their agreement shows little. RPBE has no dispersion, so it binds large fragments too weakly, to the slab and to each other. A star marks what is adsorbed. Energies are electronic, with no zero-point energy unless they say so. PET-MAD ran with D3 dispersion. The slab is Zr18Si36, with its lowest 30 atoms held, in a cell of 0.92 nm² by 25 Å, with a dipole correction. Its k-mesh is 2×2 shifted for structures and 3×3 for energies, which are extrapolated from a Gaussian smearing of 0.2 eV. Each energy had a search for lower electronic states. rev-vdW-DF2's also tested for a magnet, and the other methods have spin only where it found one. Each layer is the lowest that was found with every copy whole and touching the slab, and with no atom of the slab over about 1.8 Å from its site. It has to repeat with the cell, so an order that doesn't fit is missed. Copies may not come within bonding distance, of about 1.25 single bonds, except by metal, Si or B atoms, or as bare P. Nothing here tests a layer against breaking up, or against a compound of the film.", "known_errors": ["Against 9 binding energies of H, O and small molecules on Ru, Rh and Ir, derived from measurements, the mean absolute error was 0.33 eV (29% of the mean size) in rev-vdW-DF2, 0.49 (43%) in r²SCAN+rVV10, 0.33 (29%) in optB88-vdW and 0.29 (25%) in RPBE. In rev-vdW-DF2, all of them were too strong. RPBE's error is mostly that of NH₃ and two alkanes, which it binds too weakly or not at all. In rev-vdW-DF2, 7 differences between them of over 0.2 eV (0.61 on average) were 25% off, and 100% had the right sign. So rev-vdW-DF2 missed our pass mark (0.2 eV and 25%, with differences under 50% off and 85% right in sign). Trends between faces are barely tested. No measured case had a halogen, a precursor or a large ligand, or was on Mo or a compound.", "Against the 7 densest layers seen in vacuum on Ru and Rh, the mean absolute error was 0.10 of a layer (17% of the mean size) in rev-vdW-DF2, 0.14 (23%) in r²SCAN+rVV10, 0.10 (17%) in optB88-vdW and 0.08 (14%) in RPBE. Ours end where one more molecule binds by under 30 kT, partly at assumed temperatures, and Cl's and Br's were 56% and 31% too dense in rev-vdW-DF2, though slow sticking may limit the measured ones. Against 2 measured falls of binding with coverage on Ru, the mean absolute error was 0.18 eV (41% of the mean size) in rev-vdW-DF2, 0.15 (34%) in r²SCAN+rVV10, 0.18 (40%) in optB88-vdW and 0.07 (16%) in RPBE. So rev-vdW-DF2 met our pass mark (20% in the layers, and 0.2 eV and 50% in the falls). No measured case was of a large ligand, or on Mo or a compound.", "For 42 random fragments and faces, a search twice as long from another seed differed by 0.010 eV a copy on average over 216 counts (4% of their mean change with coverage), and 0.24 at worst, where no atom of the slab had moved by over 0.8 Å. Where one had, it was 0.037 eV a copy on average over 69 counts (11% of their mean change with coverage), and 0.23 at worst.", "In 54 random cases with no spin in the narrower cells, VASP's r²SCAN+rVV10 gave the changes in a copy's mean energy with coverage within 0.011 eV of this program's on average (2.4% of their mean size), and 0.05 eV at worst."], "search": "At each count the learned potential PET-MAD began 64 to 128 relaxations, of ordered and random arrangements and of changes to the lowest. Another learned potential also ranked the lowest, with short anneals. DFT relaxed up to 4 of each count, and a lower one may exist.", "reaction": "SiH4(g) → SiH* + 1.5 H2(g)", "how_to_read": "A further copy's energy is the mean for those added since the row before. Structures have z from the clean slab's highest atom. Distances between copies leave out H. Only the last listed copy vibrates, with everything else still, and it needn't be a typical one.", "clean_face_in_rev-vdW-DF2": {"sides_Å": [[9.95, 0.0], [-3.76, 9.21]], "repeats_of_its_smallest_cell": 3, "work_function_eV": 4.95, "highest_atoms_Å": "Si 7.22 1.83 -2.34; Si -0.66 4.90 -2.34; Si 1.40 7.97 -2.34; Si 4.32 6.01 -1.93; Si -3.57 9.08 -1.93; Si 2.26 2.94 -1.93; Zr 6.62 4.46 -1.29; Zr -1.27 7.53 -1.29; Zr 4.56 1.40 -1.29; Zr -0.40 2.49 -1.06; Zr 1.67 5.56 -1.06; Zr 3.73 8.63 -1.06; Si 3.88 4.08 -0.41; Si 5.93 7.15 -0.41; Si 1.81 1.01 -0.41; Si 7.02 1.96 0.00; Si -0.86 5.03 0.00; Si 1.20 8.10 0.00"}, "layers": [{"copies": 1, "per_nm²": 1.1, "each_further_copy_eV": {"rev-vdW-DF2": -0.77, "r²SCAN+rVV10": -0.87, "optB88-vdW": -0.65, "RPBE": -0.48, "range": "0.39 eV, 56% of their mean size (0.22 eV without RPBE)", "signs": "agree"}, "in_rev-vdW-DF2": {"copies_by_their_bonds": {"Si to 2 Si and 2 Zr": 1}, "bonds_to_the_slab_Å": {"Si–Si": "2.25 to 2.31", "Si–Zr": "2.91 to 2.92"}, "mean_bader_charge_e": -0.32, "work_function_eV": 4.78, "largest_move_of_a_slab_atom_Å": 0.11, "the_last_copy's_wavenumbers_cm-1": "89 293 357 363 551 2120", "structure_Å": "Si -2.59 6.20 0.91; H -2.68 6.26 2.40"}}, {"copies": 4, "per_nm²": 4.4, "each_further_copy_eV": {"rev-vdW-DF2": -0.45, "r²SCAN+rVV10": -0.41, "optB88-vdW": -0.35, "RPBE": -0.1, "range": "0.35 eV, 107% of their mean size (0.10 eV without RPBE)", "signs": "agree"}, "mean_of_all_copies_eV": {"rev-vdW-DF2": -0.53, "r²SCAN+rVV10": -0.52, "optB88-vdW": -0.42, "RPBE": -0.2}, "in_rev-vdW-DF2": {"copies_by_their_bonds": {"Si to 1 Si and 2 Zr": 2, "Si to 1 Si and 1 Zr": 1, "Si to 2 Si and 2 Zr": 1}, "bonds_to_the_slab_Å": {"Si–Si": "2.26 to 2.41", "Si–Zr": "2.73 to 3.13"}, "to_the_nearest_other_copy_Å": "2.40 to 4.22", "contacts_of_bonding_length_between_copies": {"Si–Si": 2}, "mean_bader_charge_e": -0.16, "work_function_eV": 4.55, "largest_move_of_a_slab_atom_Å": 0.2, "the_last_copy_is_bonded": "Si to 1 Si and 2 Zr", "the_last_copy's_wavenumbers_cm-1": "194 240 299 391 556 2047", "structure_Å": "Si 0.80 1.72 1.31; H 1.22 1.30 2.68; Si 1.00 4.10 1.10; H 0.52 4.59 2.45; Si -2.51 6.44 0.97; H -2.76 6.24 2.43; Si 8.52 0.73 1.08; H 8.01 0.97 2.49"}}, {"copies": 6, "per_nm²": 6.6, "each_further_copy_eV": {"rev-vdW-DF2": -0.72, "r²SCAN+rVV10": -0.74, "optB88-vdW": -0.62, "RPBE": -0.37, "range": "0.37 eV, 60% of their mean size (0.12 eV without RPBE)", "signs": "agree"}, "mean_of_all_copies_eV": {"rev-vdW-DF2": -0.6, "r²SCAN+rVV10": -0.59, "optB88-vdW": -0.49, "RPBE": -0.25}, "in_rev-vdW-DF2": {"copies_by_their_bonds": {"Si to 1 Si and 2 Zr": 3, "Si to 1 Si and 1 Zr": 2, "Si to 2 Si and 2 Zr": 1}, "bonds_to_the_slab_Å": {"Si–Si": "2.24 to 2.41", "Si–Zr": "2.69 to 3.10"}, "to_the_nearest_other_copy_Å": "2.41 to 4.09", "contacts_of_bonding_length_between_copies": {"Si–Si": 4}, "mean_bader_charge_e": -0.16, "work_function_eV": 4.39, "largest_move_of_a_slab_atom_Å": 0.23, "the_last_copy_is_bonded": "Si to 1 Si and 2 Zr", "the_last_copy's_wavenumbers_cm-1": "205 240 316 439 600 2044", "structure_Å": "Si 0.74 1.57 1.32; H 1.23 1.28 2.71; Si 2.95 4.86 1.33; H 3.41 4.54 2.71; Si 2.92 7.27 1.11; H 2.51 7.65 2.51; Si 0.71 3.98 1.27; H 0.04 4.42 2.54; Si -2.77 6.11 0.98; H -2.79 6.23 2.47; Si 8.45 0.69 1.11; H 7.93 0.93 2.50"}}, {"copies": 8, "per_nm²": 8.7, "each_further_copy_eV": {"rev-vdW-DF2": -0.1, "r²SCAN+rVV10": 0.03, "optB88-vdW": 0.02, "RPBE": 0.3, "range": "0.40 eV, 356% of their mean size (0.13 eV without RPBE)", "signs": "differ, but only by RPBE's"}, "mean_of_all_copies_eV": {"rev-vdW-DF2": -0.47, "r²SCAN+rVV10": -0.44, "optB88-vdW": -0.36, "RPBE": -0.11}, "in_rev-vdW-DF2": {"copies_by_their_bonds": {"Si to 1 Si and 1 Zr": 3, "Si to 1 Si and 2 Zr": 3, "Si to 1 Si": 1, "Si to 2 Si and 1 Zr": 1}, "bonds_to_the_slab_Å": {"Si–Si": "2.30 to 2.85", "Si–Zr": "2.69 to 3.04"}, "to_the_nearest_other_copy_Å": "2.34 to 2.44", "contacts_of_bonding_length_between_copies": {"Si–Si": 7}, "mean_bader_charge_e": -0.13, "work_function_eV": 4.41, "largest_move_of_a_slab_atom_Å": 0.34, "the_last_copy_is_bonded": "Si to 2 Si and 1 Zr", "the_last_copy's_wavenumbers_cm-1": "181 274 295 443 618 2066", "structure_Å": "Si 0.73 1.60 1.33; H 1.18 1.35 2.73; Si 3.09 4.99 1.37; H 2.98 4.43 2.75; Si 5.73 4.65 1.23; H 5.75 3.59 2.30; Si 2.89 7.36 1.13; H 2.49 7.72 2.53; Si 0.67 4.03 1.18; H 0.24 4.38 2.57; Si -3.65 6.86 1.77; H -4.39 7.66 2.81; Si 8.42 0.72 1.11; H 7.91 0.97 2.51; Si -1.35 7.12 1.34; H -0.38 7.10 2.49"}}, {"copies": 10, "per_nm²": 10.9, "each_further_copy_eV": {"rev-vdW-DF2": 0.17, "r²SCAN+rVV10": 0.23, "optB88-vdW": 0.28, "RPBE": 0.58, "range": "0.41 eV, 130% of their mean size (0.11 eV without RPBE)", "signs": "agree"}, "mean_of_all_copies_eV": {"rev-vdW-DF2": -0.34, "r²SCAN+rVV10": -0.3, "optB88-vdW": -0.23, "RPBE": 0.03}, "in_rev-vdW-DF2": {"copies_by_their_bonds": {"Si to 1 Si and 1 Zr": 3, "Si to 1 Si and 2 Zr": 3, "Si to 1 Si": 2, "Si to 2 Si and 1 Zr": 2}, "bonds_to_the_slab_Å": {"Si–Si": "2.33 to 2.66", "Si–Zr": "2.68 to 3.06"}, "to_the_nearest_other_copy_Å": "2.29 to 2.42", "contacts_of_bonding_length_between_copies": {"Si–Si": 9}, "mean_bader_charge_e": -0.11, "work_function_eV": 4.37, "largest_move_of_a_slab_atom_Å": 0.43, "the_last_copy_is_bonded": "Si to 2 Si and 1 Zr", "the_last_copy's_wavenumbers_cm-1": "183 262 291 443 633 1988", "structure_Å": "Si 0.80 1.84 1.34; H 1.17 1.55 2.76; Si 8.52 0.96 1.22; H 8.10 1.24 2.63; Si 0.85 4.25 1.11; H 0.39 4.64 2.50; Si 4.81 7.77 1.33; H 5.13 7.54 2.77; Si 5.44 2.20 2.27; H 6.06 2.06 3.63; Si -3.17 4.94 1.48; H -2.37 4.10 2.45; Si 4.53 4.31 1.82; H 3.54 4.77 2.87; Si 3.94 0.78 1.27; H 3.05 -0.01 2.18; Si 2.61 6.80 1.10; H 2.10 7.11 2.49; Si -2.29 7.11 1.24; H -2.31 8.05 2.43"}}, {"copies": 12, "per_nm²": 13.1, "mean_of_all_copies_eV": {"rev-vdW-DF2": -0.27, "r²SCAN+rVV10": -0.22, "optB88-vdW": -0.15, "RPBE": 0.11}, "in_rev-vdW-DF2": {"copies_by_their_bonds": {"Si to 1 Si": 4, "Si to 1 Si and 2 Zr": 3, "Si to 1 Si and 1 Zr": 3, "Si to 2 Si and 1 Zr": 1, "Si to 2 Si and 2 Zr": 1}, "bonds_to_the_slab_Å": {"Si–Si": "2.33 to 2.81", "Si–Zr": "2.63 to 3.02"}, "to_the_nearest_other_copy_Å": "2.31 to 2.39", "contacts_of_bonding_length_between_copies": {"Si–Si": 14}, "mean_bader_charge_e": -0.12, "work_function_eV": 4.35, "largest_move_of_a_slab_atom_Å": 1.37, "the_last_copy_is_bonded": "Si to 2 Si and 2 Zr", "the_last_copy's_wavenumbers_cm-1": "229 267 337 594 724 2031", "structure_Å": "Si 2.41 1.76 1.79; H 1.29 1.63 2.80; Si 8.82 1.26 1.11; H 8.58 1.55 2.56; Si 0.44 3.66 1.13; H 0.02 3.90 2.55; Si 5.36 8.19 1.36; H 4.94 7.74 2.72; Si 6.01 2.81 2.36; H 7.04 2.89 3.46; Si -2.23 5.75 2.06; H -1.72 5.41 3.44; Si -2.23 7.99 1.30; H -1.58 8.72 2.47; Si 5.70 4.86 1.29; H 4.62 5.78 1.79; Si 4.48 1.10 2.70; H 4.43 0.42 4.04; Si 2.71 4.10 1.38; H 2.94 4.70 2.73; Si 2.64 7.19 0.99; H 2.69 7.10 2.48; Si 0.26 7.08 0.84; H 0.03 6.71 2.29"}}, {"copies": 13, "per_nm²": 14.2, "mean_of_all_copies_eV": {"rev-vdW-DF2": -0.15, "r²SCAN+rVV10": -0.08, "optB88-vdW": -0.02, "RPBE": 0.23}, "in_rev-vdW-DF2": {"copies_by_their_bonds": {"Si to 1 Si and 1 Zr": 3, "Si to 1 Si": 3, "Si to 2 Si and 1 Zr": 3, "Si to 1 Si and 2 Zr": 2, "no bond to the slab": 1, "Si to 2 Si and 2 Zr": 1}, "bonds_to_the_slab_Å": {"Si–Si": "2.30 to 2.92", "Si–Zr": "2.64 to 3.08"}, "to_the_nearest_other_copy_Å": "2.31 to 2.44", "contacts_of_bonding_length_between_copies": {"Si–Si": 14}, "mean_bader_charge_e": -0.1, "work_function_eV": 4.54, "largest_move_of_a_slab_atom_Å": 1.56, "the_last_copy_is_bonded": "Si to 2 Si and 2 Zr", "the_last_copy's_wavenumbers_cm-1": "229 257 330 648 722 1977", "structure_Å": "Si 2.92 7.10 0.95; H 2.94 7.18 2.45; Si -0.86 3.48 2.03; H -0.75 2.61 3.26; Si 2.72 3.97 1.38; H 3.40 4.54 2.60; Si -2.36 5.12 2.81; H -2.86 4.87 4.21; Si 0.75 1.13 1.37; H 1.12 1.67 2.70; Si 5.64 2.80 2.07; H 6.13 2.49 3.47; Si 5.85 5.02 1.24; H 4.70 5.92 1.64; Si 8.40 0.61 1.09; H 8.00 0.78 2.52; Si 3.65 1.82 1.27; H 3.24 0.79 2.30; Si -1.30 7.22 2.65; H -0.81 7.87 3.91; Si 6.68 8.02 1.70; H 5.60 7.79 2.74; Si 0.77 5.12 2.00; H 1.29 5.71 3.30; Si 5.43 -0.02 0.77; H 5.73 0.42 2.19"}}], "denser_layers": "With 14 copies PET-MAD's relaxations left no such layer: a copy broke up (43 starts); a copy rose out of contact with the slab (18 starts); one of the slab's atoms left its site (3 starts). DFT didn't try that count. So the last row is where the search ended, and a real layer may saturate before or after it.", "unevenness": "In rev-vdW-DF2 these counts lie above patches of a thinner and a denser layer: 4 (0.33 eV a cell). Either the copies gather into islands, or the denser layer rebuilds the face, or the cell or the search missed a lower arrangement.", "whether_the_methods_agree_on_further_copies": {"margin_eV": 0.05, "on_each_member's_sign": {"agree": 4, "disagree": 1}, "on_each_pair's_order": {"agree": 9, "disagree": 0, "too_close_to_tell": 1}}, "doubts": ["Some of these results are doubtful; see the notes after them."], "notes_on_the_results": {"doubts": ["With 12, 13 in the cell, atoms of the slab move by up to 1.6 Å, which the listed structures don't show. So those energies include a lifting of atoms or a rebuilding of the face, which wasn't searched for itself. They can lie several eV a cell above the lowest, so no further copy's energy is listed between such a row and the next."]}, "run_times": ["a search for a fragment's layers with the learned potential PET-MAD (84 atoms): 2,141 s on 16 vCPUs (Intel Xeon).", "anneals by molecular dynamics, and relaxations with a learned potential, and not DFT, 7 runs (56 to 80 atoms): 23 to 119 s each on one shared H100.", "relaxations with a learned potential, and not DFT, 7 runs (56 to 80 atoms): 1 to 3 s each on one shared H100.", "rev-vdW-DF2 relaxation of a slab in our DFT code, 26 runs (54 to 80 atoms): 18 to 355 s each on 16 vCPUs (AMD EPYC, Intel Xeon).", "rev-vdW-DF2 single point on a slab in our DFT code, with a search for lower electronic states, 9 runs (54 to 80 atoms): 11 to 356 s each on 16 vCPUs (AMD EPYC, Intel Xeon).", "r²SCAN+rVV10 single point on a slab in our DFT code, with a search for lower electronic states, 8 runs (54 to 80 atoms): 88 to 290 s each on 16 vCPUs (AMD EPYC, Intel Xeon).", "optB88-vdW single point on a slab in our DFT code, with a search for lower electronic states, 8 runs (54 to 80 atoms): 35 to 104 s each on 16 vCPUs (AMD EPYC, Intel Xeon).", "RPBE single point on a slab in our DFT code, with a search for lower electronic states, 8 runs (54 to 80 atoms): 16 to 48 s each on 16 vCPUs (AMD EPYC, Intel Xeon).", "rev-vdW-DF2 force constants of an adsorbate by finite differences in our DFT code, 7 runs (56 to 80 atoms): 79 to 153 s each on 16 vCPUs (AMD EPYC, Intel Xeon)."]}